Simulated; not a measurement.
{"formula": "Fe3Al2Si4", "space_group": "Cmcm", "property": "relaxed structure and ground state", "method": {"name": "vdW-DF-cx", "program": "VASP 6.6.1", "in_general": "The crystal is relaxed with density functional theory in VASP, a plane-wave PAW code, using vdW-DF-cx, a nonlocal van der Waals functional, with spin. DFT starts from a learned potential's guess (PET-MAD or PET-OMat) where that lies near the starting structure, and from the starting structure too where the guess goes far. A few collinear magnetic orders are tried wherever a moment survives, and the relaxation keeps the starting symmetry unless such an order lowers it. All this is at 0 K, for perfectly ordered crystals, without zero-point energy, spin–orbit coupling or a Hubbard U. VASP gives the energies, forces and stresses, and our own optimiser moves the atoms and the cell, with the stress corrected for the finite cutoff."}, "structure": {"cell": {"a": 3.636, "b": 12.15, "c": 10.016}, "sites": [["Fe", "4c", 0, 0.1469, 0.25], ["Fe", "8f", 0, 0.35, 0.1259], ["Al", "8f", 0, 0.4429, 0.6093], ["Si", "4c", 0, 0.7583, 0.25], ["Si", "4c", 0, 0.9539, 0.25], ["Si", "8f", 0, 0.1801, 0.0133]], "relaxed_in": "vdW-DF-cx", "starting_structure": "a measured one from the Crystallography Open Database", "before_relaxation": {"space_group": "Cmcm", "cell": {"a": 3.669, "b": 12.385, "c": 10.147}, "sites": [["Fe", "4c", 0, 0.1472, 0.25], ["Fe", "8f", 0, 0.351, 0.1254], ["Al", "8f", 0, 0.4425, 0.6086], ["Si", "4c", 0, 0.7604, 0.25], ["Si", "4c", 0, 0.9552, 0.25], ["Si", "8f", 0, 0.1809, 0.015]]}}, "values": {"volume_Å3_per_atom": 12.29, "density_g_per_cm3": 5.01, "formation_energy_eV_per_atom": -0.473, "band_gap_eV": 0.0, "magnetic_order": "none"}, "measured": ["Measured at 293 K: a = 3.669 Å, b = 12.385 Å and c = 10.147 Å (Yanson et al., Acta Crystallographica C, 1996; COD 2005762). The relaxed volume is 4.0% smaller. In the measured cell, the relaxed fractional coordinates put every atom within 0.03 Å of its measured place."], "notes_on_the_results": {"notes": ["Relaxed Fe₃Al₂Si₄: space group Cmcm, 18 atoms in the primitive cell, 12.29 Å³ per atom, 5.01 g/cm³", "Neighbours: Fe1 has 5 Si (2 at 2.27, 1 at 2.35 and 2 at 2.40 Å), 4 Al at 2.55 Å and 2 Fe at 2.76 Å. Fe2 has 7 Si at 2.32 to 2.54 Å, 2 Fe at 2.49 and 2.76 Å and 2 Al at 2.52 and 2.61 Å. Al has 4 Fe (1 at 2.52, 2 at 2.55 and 1 at 2.61 Å), 5 Si (2 at 2.54, 2 at 2.62 and 1 at 2.82 Å) and 2 Al at 2.59 and 2.82 Å. Si1 has 6 Fe (2 at 2.27 and 4 at 2.47 Å), 3 Si (1 at 2.38 and 2 at 2.74 Å) and 2 Al at 2.82 Å. Si2 has 5 Fe (1 at 2.35 and 4 at 2.54 Å), 1 Si at 2.38 Å and 4 Al at 2.62 Å. Si3 has 4 Fe (2 at 2.32, 1 at 2.35 and 1 at 2.40 Å), 3 Si (2 at 2.50 and 1 at 2.74 Å) and 2 Al at 2.54 Å.", "Formation energy: −0.473 eV per atom, from ferromagnetic bcc Fe (space group Im-3m), fcc Al (space group Fm-3m) and Si (space group Fd-3m).", "Magnetism: no moments. No lower state came from starting with parallel or opposed spins.", "Band gap (vdW-DF-cx): none, so it is a metal. Its electrons could fill whole bands, but these overlap the next by at least 1.48 eV. The density of states at the Fermi level, averaged over about 0.1 eV, is 0.22 per eV per atom."]}, "run_times": {"this_calculation": ["VASP, vdW-DF-cx single point, 20 runs: from 63 s (18 atoms, 108 k-points, light settings) to 8.6 min (36 atoms, 72 k-points, spin-polarised, light settings) on 32 vCPUs, summing to 70 min.", "The learned potential PET-OMat, finite-difference Hessian to precondition DFT's relaxation (18 atoms): 10 s on 4 vCPUs (AMD EPYC).", "VASP, vdW-DF-cx relaxation (18 atoms, 96 k-points, 4 steps): 4.2 min on 32 vCPUs (AMD EPYC).", "VASP, vdW-DF-cx single point with band energies (18 atoms, 192 k-points, bands at 131 k-points): 3.6 min on 32 vCPUs (AMD EPYC).", "Together these used 42 vCPU-hours."]}}